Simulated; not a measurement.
{"formula": "LaRhPdP2", "space_group": "P4/nmm", "property": "electric field gradients and quadrupole couplings", "method": {"name": "r²SCAN", "program": "dft", "known_error": "In our tests on 74 crystals, 83 quadrupole couplings of various elements lay typically 10% from the measured ones, and within 25% four times in five, though small ones can be far off."}, "notes": ["The gradients are for atoms at rest. Vzz is the tensor's principal value of largest size. A coupling is the size of eQVzz/h, for the isotope's tabulated quadrupole moment Q (Stone, IAEA, INDC(NDS)-0833, 2021). A site's number counts its element's sites in the structure's order."], "caution": "Some of these results are doubtful; see the notes after them.", "values": {"sites": {"La": {"Vzz_1e21_V_per_m2": -1.21, "asymmetry": 0.0, "Vzz_axis": "along c (towards a neighbouring Rh)", "isotope": "139La", "quadrupole_coupling_size_MHz": 6.02, "highest_NQR_line_MHz": 1.29}, "Rh": {"Vzz_1e21_V_per_m2": -4.6, "asymmetry": 0.0}, "Pd": {"Vzz_1e21_V_per_m2": null}, "P1": {"Vzz_1e21_V_per_m2": -3.5, "asymmetry": 0.0}, "P2": {"Vzz_1e21_V_per_m2": 1.32, "asymmetry": 0.0}}}, "structure": {"origin_choice": 2, "cell": {"a": 4.27, "c": 9.58}, "sites": [["La", "2c", 0.25, 0.25, 0.2555], ["Rh", "2c", 0.25, 0.25, 0.6054], ["Pd", "2a", 0.75, 0.25, 0], ["P", "2b", 0.75, 0.25, 0.5], ["P", "2c", 0.25, 0.25, 0.8563]], "relaxed_in": "r²SCAN", "starting_structure": "a guess, made by putting other elements into another crystal's structure, and relaxing or resizing it with learned potentials"}, "ground_state": {"method": "r²SCAN", "program": "dft", "energy_above_hull_meV_per_atom": 0, "magnetic_order": "none"}, "notes_on_the_results": {"notes": ["In 10²¹ V/m², Vzz comes out as −0.06 (asymmetry 0.00) at Pd. That isn't given as a value, since it's what is left of large parts that cancel, on which our codes have disagreed.", "At Rh, P1 and P2, a coarser mesh of k-points may change the gradient by up to a quarter, or by 0.04 × 10²¹ V/m² where it is small."]}, "run_times": {"this_property": ["r²SCAN single point with electric field gradients, 2 runs (10 atoms): 10 s (1,152 k-points) and 17 s (2,352 k-points) on 16 vCPUs (AMD EPYC)."]}}